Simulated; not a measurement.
{"formula": "Sr4AgZn2", "space_group": "I4/mmm", "property": "plasma frequency and Fermi velocity", "method": {"name": "r²SCAN", "program": "The DFT code and BoltzTraP2 26.3.1", "known_error": "In our tests on 28 metals, its plasma frequencies missed the measured ones by 13% in the median and were mostly too high, most of all in the magnets Fe and FeSn, at 1.7 and 2.6 times the measured."}, "notes": ["BoltzTraP2 interpolated the bands from 320 irreducible k-points. The sums over the Fermi surface are at 300 K, without spin–orbit coupling. The plasma frequency is Drude's, unscreened. All electrons are taken to have one mean free path λ, which isn't calculated. Correlations that make electrons heavier are left out.", "These are the figures of the magnetic order that is given, and can change much with that order."], "caution": "The crystal's structure or ground state is in some doubt; see the notes after the results.", "structure": {"cell": {"a": 7.838, "c": 7.73}, "sites": [["Sr", "8f", 0.25, 0.25, 0.25], ["Ag", "2a", 0, 0, 0], ["Zn", "4c", 0, 0.5, 0]], "relaxed_in": "r²SCAN", "starting_structure": "a calculated one from the Alexandria database"}, "values": {"plasma_frequency_eV": 3.33, "rms_fermi_velocity_1e5_m_per_s": 4.82, "resistivity_times_mean_free_path_1e-16_ohm_m2": 23.3, "lowest_plasma_frequency_eV": 3.24, "highest_plasma_frequency_eV": 3.5, "resistivity_times_mean_free_path_along_best_axis_1e-16_ohm_m2": 22.9, "resistivity_times_mean_free_path_along_worst_axis_1e-16_ohm_m2": 23.5}, "ground_state": {"method": "r²SCAN", "program": "dft", "energy_above_hull_meV_per_atom": 74, "magnetic_order": "antiferromagnetic"}, "notes_on_the_results": {"notes": ["The plasma frequency is 3.24 eV in the ab plane and 3.50 along c, with a root mean square of 3.33. On their own k-mesh, these sums have 0.62 states per eV and atom at the Fermi level.", "The resistivity times λ is 23.5 × 10⁻¹⁶ Ω m² in the ab plane and 22.9 along c, with a harmonic mean of 23.3.", "The remaining notes are on the crystal's structure and ground state.", "Only some starts reach its moments, and DFT often gives such a metal moments that the real one lacks, so this one's may not be real."]}, "run_times": {"this_property": ["r²SCAN single point with band energies, 7 runs (14 atoms, 256 k-points, spin-polarised): from 32 s (bands at 24 k-points) to 95 s (bands at 320 k-points) on 16 vCPUs (AMD EPYC), summing to 7.8 min.", "BoltzTraP2, band interpolation and Boltzmann transport, 4 runs (14 atoms, 20 bands): from 4 s (24 irreducible k-points) to 7 s (320 irreducible k-points) on 4 vCPUs (AMD EPYC), summing to 21 s.", "Together these used 2.1 vCPU-hours."]}}